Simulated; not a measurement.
{"property": "local vibrational modes of a defect", "host": "bulk 2H-MoS₂", "formula": "MoS2", "defect": "Se on a site of S paired with an interstitial H", "symbol": "Se_S–H_i", "charge": "-1", "space_group_of_the_host": "P6_3/mmc", "series": ["Local modes of an interstitial H paired with another defect, in bulk 2H-MoS₂", "Local modes of Se_S–H_i in bulk 2H-MoS₂, by charge", "Local modes of Se_S–H_i(-1) across hosts"], "method": "Every value is calculated by DFT, and not measured, in the plane-wave PAW program VASP 6.6.1, and is in the meta-GGA r²SCAN unless it's under another method's name. The cell has 72 sites, on the measured lattice (Physical Review B 65, 0921051, 2002), with one mean-value k-point, a cutoff of 500 eV and the PAW files H_GW, Mo_sv_GW, S_GW and Se_GW. Its charge has a uniform background, and its forces no correction for that. Each run began with a rough one in PBEsol, from neutral atoms, whose mismatch in charge can set off a BRMIX warning there. The form and spin that it starts from were the lowest at this charge in HSE06, in a search of many sites, shapes and spins in our DFT code, on an earlier build, in which this charge is stable for some Fermi levels. That leaves out states whose carrier spreads into the host's bands. Such a search misses a lower form in about 4% of cases. r²SCAN relaxed that start, and moved the light atom (H#1) by ±0.02 Å along three axes. The other force constants began as the perfect supercell's in r²SCAN, with guessed springs for new bonds. Those that a local mode needs were then calculated, by further moves along it, until at least 95% of it lay along calculated moves. That analysis is by our own code. To compare methods, the screened hybrid HSE06 and the GGAs PBEsol and RPBE were each set to relax the defect in that cell, and to move it there along the highest of those modes, up to three (only the highest of a degenerate set), allowing for a small change in their shape. All keep that one lattice. Each method's own would change its values. A stretch's anharmonic levels solve Schrödinger's equation on r²SCAN's curve along that mode alone. That leaves out its coupling to bends, rotation and the neighbours' own motion, which matters most for H between two atoms or in a strong hydrogen bond. There is no dispersion term, spin–orbit coupling, temperature or zero-point expansion of the lattice.", "lab_check": "For modes of H, r²SCAN passed a check against 43 measured lines, mostly stretches, in Si, Ge, III–V and II–VI compounds and oxides. Taking the anharmonic fundamental where one is given, it was 3.3% off on average and 12% at worst, and its changes between defects in one host were 15% off, with the right sign in all 61 that were over 3%. Ten of those stretches have only a harmonic value, which was 5% too high on average. With the same anharmonic shifts, HSE06 was about 4% off (mostly too high), PBEsol 6% (mostly too low) and RPBE 3%. Over both H and heavier atoms, 45 isotope shifts were 4.6% off. Most of the measured lines were read in abstracts, reviews and tables, and no mode in a gap of the host's bands was among them.", "known_error": "In 95 defects in oxides, nitrides and other crystals with wide gaps, a cell of about twice this size changed local modes by 0.5% on average and 2.6% at most, but for one that relaxed otherwise. A 2×2×2 k-mesh changed those of about 120 defects by 0.2% on average and 3% at most. Harder PAW files at 950 eV changed 115 defects' modes by 0.5% on average and 7% at most. Moving every atom changed three defects' by at most 0.2%. A mode near a band's edge can count as local in one cell and not in another, and one can be missed if it's weakly localised, above all in a gap, or if it lies mostly on a displaced neighbour. Under 1,000 cm⁻¹ HSE06's values, which come from its forces, are now and then rough. ", "definitions": "A local mode here lies outside the perfect crystal's phonon bands (over 1% above their top, or in a gap and 2.5% clear of them), and has at least 30% of its kinetic energy on the light atoms and their neighbours. The defect's other atoms may have modes of their own, which are given apart, and only where they were calculated and lie over 2% above the bands. The point group is that of the atoms within about 3 Å of the defect, to 0.05 Å. Modes that it makes degenerate are given as one, at their mean, since the cell's shape and its k-points can split them, and can lower the point group too. Wavenumbers are harmonic unless they're called anharmonic, and are for each element's commonest isotope. Whether a mode shows in infrared absorption or Raman scattering isn't calculated. A light atom's force constants and own wavenumbers are with every other atom held, along its three principal axes, and aren't lines of a spectrum. Its quartiles are those of the wavenumbers among which its kinetic energy along that axis is shared once all atoms move. Inside the host's bands these are rough, since they rest mostly on the perfect crystal's force constants, and are no sharp lines. A small v is a vacancy.", "structure_in_r²SCAN": {"shape": "One H lies between the sites, with 1 S at 1.44 Å. One Se lies on a 3-fold site of S, with 3 Mo at 2.52 to 2.53 Å, 1 H at 2.98 Å and 7 S at 3.18 to 3.24 Å. Those two atoms are 2.98 Å apart.", "point_group": "Cs", "atoms_Å": {"H#1": "0.000 0.000 0.000", "S#2": "0.980 0.545 -0.901", "Se#3": "-2.034 -1.187 1.825"}, "largest_force_left_eV/Å": 0.004}, "electrons_in_r²SCAN": {"net_spin_μB": 0, "least_gap_within_one_spin_at_the_k_point_eV": 0.6, "energies_of_other_net_spins_above_it_unrelaxed_eV": {"2 μB": 0.52}}, "top_of_the_host's_phonon_bands_in_r²SCAN": "476 cm⁻¹, from the force constants of a perfect cell of 120 sites. Those lack the long-range field of the longest longitudinal optical waves, which may lie higher, or in a gap. Without that field a gap among the optical bands can also close, and a mode in it then isn't listed.", "local_modes": [{"r²SCAN_wavenumber_cm⁻¹": 1777, "degeneracy": 1, "lies": "273% above the host's phonon bands", "motion": "It mainly stretches S#2–H#1.", "shares_of_its_kinetic_energy": {"H#1": 0.98, "S#2": 0.02}, "moves_for_a_longest_of_1": {"H#1": "-0.68 -0.38 0.63"}, "changes_of_bonds_with_those_moves": {"H#1–S#2": 1.03}, "direction_of_H#1's_move": "51° from the c axis", "isotopes_in_r²SCAN": [{"change": "D in place of H at H#1", "wavenumber_cm⁻¹": 1271, "shift_cm⁻¹": -505.8, "ratio_of_H's_to_D's": 1.398}, {"change": "³⁴S in place of ³²S at S#2", "wavenumber_cm⁻¹": 1776, "shift_cm⁻¹": -1.1}], "anharmonic_in_r²SCAN": {"fundamental_cm⁻¹": "not given, as the stretch pulls on the neighbours too hard for one coordinate to describe it, which makes its harmonic value rough too", "change_in_S#2–H#1_in_Å_and_energy_in_eV": ["-0.354 1.751", "-0.177 0.280", "0.000 0.000", "0.177 0.114", "0.354 0.295", "0.532 0.441", "0.709 0.533", "0.886 0.578"]}, "by_method_cm⁻¹": {"r²SCAN": 1777, "HSE06": 1949, "PBEsol": 1412, "RPBE": 1599}, "methods'_range_as_%_of_their_mean": 31.9}, {"r²SCAN_wavenumber_cm⁻¹": 769, "degeneracy": 1, "lies": "62% above the host's phonon bands", "motion": "H#1 moves across its bond to S#2: a bend, or wag.", "shares_of_its_kinetic_energy": {"H#1": 0.97, "S#2": 0.02}, "moves_for_a_longest_of_1": {"H#1": "-0.51 -0.36 -0.79"}, "direction_of_H#1's_move": "38° from the c axis", "isotopes_in_r²SCAN": [{"change": "D in place of H at H#1", "wavenumber_cm⁻¹": 552, "shift_cm⁻¹": -217.5, "ratio_of_H's_to_D's": 1.394}, {"change": "³⁴S in place of ³²S at S#2", "wavenumber_cm⁻¹": 769, "shift_cm⁻¹": -0.5}], "by_method_cm⁻¹": {"r²SCAN": 769, "HSE06": 821, "PBEsol": 693, "RPBE": 723}, "methods'_range_as_%_of_their_mean": 17.0}, {"r²SCAN_wavenumber_cm⁻¹": 654, "degeneracy": 1, "lies": "37% above the host's phonon bands", "motion": "H#1 moves across its bond to S#2: a bend, or wag.", "shares_of_its_kinetic_energy": {"H#1": 0.97, "S#2": 0.02}, "moves_for_a_longest_of_1": {"H#1": "-0.52 0.85 -0.05"}, "direction_of_H#1's_move": "87° from the c axis", "isotopes_in_r²SCAN": [{"change": "D in place of H at H#1", "no_value": "It then mixes with other modes, or no longer counts as local."}, {"change": "³⁴S in place of ³²S at S#2", "wavenumber_cm⁻¹": 653, "shift_cm⁻¹": -0.4}], "by_method_cm⁻¹": {"r²SCAN": 654, "HSE06": 703, "PBEsol": 604, "RPBE": 621}, "methods'_range_as_%_of_their_mean": 15.3}], "light_atoms_in_r²SCAN": [{"atom": "H#1", "neighbours_Å": {"S#2": 1.438}, "principal_axes": [{"axis": "-0.68 -0.38 0.63", "force_constant_eV/Å²": 11.4, "own_wavenumber_cm⁻¹": 1757, "quartiles_cm⁻¹": [1780, 1780, 1780]}, {"axis": "0.52 0.36 0.77", "force_constant_eV/Å²": 2.15, "own_wavenumber_cm⁻¹": 761, "quartiles_cm⁻¹": [770, 770, 770]}, {"axis": "-0.52 0.85 -0.05", "force_constant_eV/Å²": 1.54, "own_wavenumber_cm⁻¹": 645, "quartiles_cm⁻¹": [650, 650, 650]}], "harmonic_zero_point_energy_saved_by_D_meV": 57}], "bonds_by_method_Å": {"H#1–S#2": {"r²SCAN": 1.438, "HSE06": 1.418, "PBEsol": 1.503, "RPBE": 1.466}}, "host_crystal": {"primitive_cell_Å": ["3.1690 0.0000 0.0000", "-1.5845 2.7444 0.0000", "0.0000 0.0000 12.3240"], "supercell_matrices": {"72 sites": [[2, 4, 0], [2, -2, 0], [-1, 0, -1]]}}, "run_times": ["r²SCAN relaxation, force constants and local modes, in VASP, in the small cell (73 atoms): 3,028 s on 16 vCPUs (AMD EPYC).", "HSE06 relaxation and displacements, in VASP, in the small cell (73 atoms): 5,569 s on 32 vCPUs (AMD EPYC).", "PBEsol relaxation and displacements, in VASP, in the small cell (73 atoms): 630 s on 16 vCPUs (AMD EPYC).", "RPBE relaxation and displacements, in VASP, in the small cell (73 atoms): 720 s on 16 vCPUs (AMD EPYC).", "r²SCAN single point at another spin, in VASP, in the small cell (73 atoms): 210 s on 16 vCPUs (AMD EPYC)."]}